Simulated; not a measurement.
{"formula": "CeAl2", "space_group": "Fd-3m", "property": "relaxed structure and formation energy", "method": {"name": "r²SCAN", "program": "dft", "known_error": "On alloys and other crystals with few anions or none in our tests, it missed measured formation enthalpies by 0.05 eV per atom and volumes by 1.5% on average."}, "notes": ["A learned potential took the relaxation's first steps, and DFT finished it. No distortion of lower symmetry was looked for, except any that an order of spins or orbitals brings, so the crystal may be unstable against one.", "The hull is built from a list of measured and predicted phases of these elements, in the same method. Most of those were relaxed by a learned potential and then loosely by DFT, which in a few left the potential's cell as it was.", "The states at the Fermi level are averaged over about 0.1 eV.", "The formation energy is relative to fcc Ce and fcc Al.", "r²SCAN leaves the 4f electron of trivalent Ce at the Fermi level, which can make an insulator a metal. A partly filled 4f shell has several states in r²SCAN, and a calculation can end in one that is up to 0.1 eV per atom above the lowest.", "r²SCAN can give a metal moments that are too large, or that the real one lacks, and can choose the wrong order.", "The moment on Ce is the spin alone, without the orbital moment, which opposes the spin and is usually larger."], "caution": "Some of these results are doubtful; see the notes after them.", "structure": {"origin_choice": 2, "cell": {"a": 7.99}, "sites": [["Ce", "8a", 0.125, 0.125, 0.125], ["Al", "16d", 0.5, 0.5, 0.5]], "relaxed_in": "r²SCAN", "before_relaxation": {"source": "a measured one from the Crystallography Open Database", "space_group": "Fd-3m", "origin_choice": 2, "cell": {"a": 8.05}, "sites": [["Ce", "8a", 0.125, 0.125, 0.125], ["Al", "16d", 0.5, 0.5, 0.5]]}}, "values": {"formation_energy_eV_per_atom": -0.517, "energy_above_hull_meV_per_atom": 0, "cohesive_energy_eV_per_atom": 4.24, "band_gap_eV": 0.0, "states_at_fermi_level_per_eV_per_atom": 1.0, "unenhanced_sommerfeld_coefficient_mJ_per_K2_per_mol_of_atoms": 2.35, "density_g_per_cm3": 5.05, "volume_Å3_per_atom": 21.26, "magnetic_order": "ferromagnetic", "kind_of_order_is_decided_in_this_method": false, "net_moment_μB_per_formula_unit": 1.09, "dimensions_of_bonding": 3, "is_polar": false, "nearest_neighbours_Å": {"Al–Al": 2.83, "Ce–Al": 3.31}, "neighbours": {"Ce": "12 Al at 3.31 Å and 4 Ce at 3.46 Å", "Al": "6 Al at 2.83 Å and 6 Ce at 3.31 Å [icosahedron]"}, "lowest_mixture_of_other_formulas": [{"formula": "CeAl3", "space_group": "P6_3/mmc", "share_of_atoms": 0.667, "formation_energy_eV_per_atom": -0.45, "structure_is_from": "the Materials Project"}, {"formula": "CeAl", "space_group": "Pbcm", "share_of_atoms": 0.333, "formation_energy_eV_per_atom": -0.4, "structure_is_by_analogy": true}], "energy_above_that_mixture_meV_per_atom": -84}, "measured": ["Measured at an unlisted temperature: a = 8.050 Å (Lees and Coles, Journal of Magnetism and Magnetic Materials 116, 386, 1992; COD 1540243). The relaxed volume is 2.2% smaller.", "The measured enthalpy of formation is −0.518 ± 0.021 eV per atom, at 300 K, by direct isoperibol calorimetry, taken here to be of the form with space group Fd-3m (Borzone et al., Metallurgical Transactions A, 1991).", "The measured magnetic order is antiferromagnetic, in a modulated pattern, down to 0.4 K, by neutron diffraction, on a polycrystal and a single crystal (Barbara et al., Journal of Applied Physics, 1979).", "The measured Néel temperature is 3.8 K (quoted by Barbara et al., Journal of Applied Physics, 1979).", "The measured melting point is 1728 K, by differential thermal analysis (Gao et al., Metallurgical and Materials Transactions A, 2005).", "A measured enthalpy of formation is usually for about 298 K, and from the elements in their standard states. It includes zero-point motion and the heat that the compound and its elements take up from 0 K, which a calculated formation energy leaves out.", "A real order can be non-collinear, or repeat over a longer distance than any of the few arrangements that are calculated.", "Measured: Sommerfeld coefficient 45 mJ/(K²·mol of atoms) (MgCu2 type, zero field, below Néel temperature).", "Measured: Sommerfeld coefficient 46.7 mJ/(K²·mol of atoms) (cubic Laves).", "Measured: band gap 0 eV (a metal, no gap).", "Measured: density 4.924 g/cm³ (X-ray density).", "Measured: formation enthalpy -42 kcal/mol (298 K).", "Measured: formation enthalpy -175.73 kJ/mol (298 K).", "Measured: formation enthalpy -150 kJ/mol, or -0.518 eV per atom (give or take 0.021, at 300 K, by direct isoperibol calorimetry).", "Measured: volume 21.74 Å³/atom (diffraction)."], "notes_on_the_results": {"notes": ["Another structure of this formula, one built by analogy with a form of UAl₂, in space group P6_3/mmc, lies 10 meV per atom above the crystal.", "The relaxed crystal is itself among the listed phases, one from the Materials Project, and the Materials Project or the COD lists a sample in its space group.", "The magnetic order is undecided, since an order that lay near or below parallel spins in rougher runs has no final run on this structure.", "A distortion to a lower symmetry strains the crystal by up to 0.6%, which is averaged out in the structure that is given."]}, "run_times": {"relaxation_and_ground_state": ["r²SCAN single point, 7 runs (6 atoms): from 9 s (7×7×7 k-mesh, light settings) to 46 s (7×7×7 k-mesh, spin-polarised, light settings) on 4 vCPUs (Intel Xeon), summing to 3.1 min.", "r²SCAN single point, 10 runs (spin-polarised): from 23 s (12 atoms, 256 k-points, light settings) to 7.1 min (24 atoms, 180 k-points) on 16 vCPUs, summing to 19 min.", "r²SCAN relaxation (6 atoms, 7×7×7 k-mesh, spin-polarised, 5 steps): 76 s on 4 vCPUs (Intel Xeon).", "r²SCAN relaxation, 5 runs (spin-polarised): from 2.6 min (12 atoms, 196 k-points, 5 steps) to 11 min (24 atoms, 80 k-points, 5 steps) on 16 vCPUs, summing to 25 min.", "r²SCAN relaxation, with its SCF unconverged (24 atoms, 80 k-points, spin-polarised): 3.5 min on 16 vCPUs (Intel Xeon).", "r²SCAN single point with band energies (6 atoms, 9×9×9 k-mesh, bands at 254 k-points, spin-polarised): 23 s on 16 vCPUs (AMD EPYC).", "Together these used 13 vCPU-hours."]}}